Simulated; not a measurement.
{"formula": "MgZrN2", "space_group": "I4_1/amd", "property": "surface energy and band edges", "of": {"face": "(1 0 0)", "termination": "MgZrN2, with MgZrN2 at 2.23 Å beneath it as cut"}, "method": {"name": "r²SCAN on a slab, with HSE06 for the band edges that are marked so", "program": "dft", "known_error": "In our tests on ten faces, ionisation energies were on average 0.4 eV off in HSE06 and 0.8 in r²SCAN, and up to 1.1 and 1.7 too low (MgO), and seven faces' affinities 0.3 and 0.4 eV off on average, and up to 0.9 and 1.2; the surface energy is untested."}, "notes": ["The cut breaks 9.7 Mg–N (2.23 Å) and 9.7 Zr–N (2.23 Å) bonds per nm², for the two new faces together.", "The slab is bare and stoichiometric. A learned potential (PET-OMat) chose its cut and starting positions, from which r²SCAN relaxed it, with its middle held. A reconstruction may have been missed."], "structure": {"origin_choice": 2, "cell": {"a": 4.457, "c": 9.209}, "sites": [["Mg", "4a", 0, 0.75, 0.125], ["Zr", "4b", 0, 0.25, 0.375], ["N", "8e", 0, 0.25, 0.1347]], "relaxed_in": "r²SCAN", "starting_structure": "a calculated one from the Materials Project", "slab": {"atoms": 64, "thickness_A": 17.8, "surface_cell": {"a": 4.46, "b": 9.21, "gamma": 90.0}}}, "values": {"surface_energy_J_per_m2": 1.31, "ionisation_energy_eV": 4.24, "electron_affinity_eV": 3.23, "ionisation_energy_hse06_eV": 4.64, "electron_affinity_hse06_eV": 3.04, "gap_at_face_eV": 1.01, "tensile_surface_stress_averaged_over_directions_N_per_m": 3.2, "outer_atoms_move_out_from_slab_middle_A": {"Mg": -0.04, "Zr": -0.08, "N": -0.03}}, "ground_state": {"method": "r²SCAN", "program": "dft", "energy_above_hull_meV_per_atom": 0, "magnetic_order": "none"}, "notes_on_the_results": {"notes": ["The remaining notes are on the crystal's structure and ground state.", "At its size, the gap in r²SCAN is typically 20 to 40% too narrow, by our tests, and can be under half the real one."]}, "run_times": {"this_property": ["The learned potential PET-OMat, first guess at the structure, which DFT may not use (8 atoms): 7 s on 4 vCPUs (AMD EPYC).", "The learned potential PET-OMat, screening and relaxations of candidate slabs, 3 runs (at most 128 atoms): from 22 s (1 face) to 2.1 min (12 faces) on 16 vCPUs, summing to 3.1 min.", "r²SCAN relaxation in a fixed cell, 6 runs (cell with vacuum): from 7 s (24 atoms, 16 k-points, 6 steps) to 28 s (64 atoms, 8 k-points, 6 steps) on 16 vCPUs (AMD EPYC), summing to 1.7 min.", "r²SCAN single point, 9 runs: from 7 s (8 atoms, 150 k-points) to 28 s (24 atoms, 49 k-points, cell with vacuum) on 4 vCPUs, summing to 2.5 min.", "r²SCAN single point, 3 runs (cell with vacuum): from 10 s (40 atoms, 25 k-points) to 20 s (64 atoms, 15 k-points) on 16 vCPUs (AMD EPYC), summing to 46 s.", "r²SCAN single point with band energies, 3 runs (cell with vacuum): from 25 s (40 atoms, 49 k-points, bands at 39 k-points) to 37 s (64 atoms, 15 k-points, bands at 21 k-points) on 16 vCPUs (AMD EPYC), summing to 90 s.", "r²SCAN single point with band energies, 2 runs (8 atoms, bands at 1 k-point): 4 s (75 k-points) and 8 s (147 k-points) on 4 vCPUs.", "HSE06 single point (8 atoms, 147 k-points): 7 s on 16 vCPUs (AMD EPYC).", "HSE06 single point, 3 runs (cell with vacuum): from 45 s (24 atoms, 9 k-points) to 2.5 min (40 atoms, 6 k-points) on 16 vCPUs (AMD EPYC), summing to 4.9 min.", "Together these used 3.4 vCPU-hours.", "These runs were for 3 cuts of its faces together."]}}